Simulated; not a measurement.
{"formula": "MgZnS2", "space_group": "P-4m2", "property": "pair of antisites", "of": {"defect": "Mg and Zn on each other's sites", "charge": 0}, "method": {"name": "r²SCAN supercell, relaxed in a fixed cell", "program": "dft", "known_error": "It wasn't checked against measurement; in our tests larger cells changed it by up to 0.52 eV, and may change it by more where the two atoms aren't neighbours or leave their sites."}, "notes": ["Two nearby atoms of unlike elements, from among Mg and Zn, were exchanged in a supercell of 64 atoms that repeats every 11.1 Å, and all atoms were relaxed in the fixed cell.", "Only the neutral defect was calculated, though in a crystal with a gap a charged one may cost less.", "The remaining notes are on the crystal's structure and ground state.", "The gap in r²SCAN is typically 20 to 30% too narrow, by our tests."], "structure": {"cell": {"a": 3.901, "c": 5.545}, "sites": [["Mg", "1a", 0, 0, 0], ["Zn", "1c", 0.5, 0.5, 0.5], ["S", "2g", 0, 0.5, 0.2626]], "relaxed_in": "r²SCAN", "starting_structure": "a calculated one from the Materials Project"}, "values": {"energy_to_exchange_two_nearby_atoms_eV": -0.05}, "ground_state": {"method": "r²SCAN", "program": "dft", "energy_above_hull_meV_per_atom": 31, "magnetic_order": "none"}, "notes_on_the_results": {"notes": ["The pair is Mg–Zn (3.91 Å), whose exchange takes −0.05 eV. Since that is below zero, the crystal is lower with some atoms exchanged than in this order.", "The mean distance to the atoms that were nearest to each site goes from 2.43 to 2.35 Å with Zn on Mg's site (4 S) and from 2.35 to 2.44 Å with Mg on Zn's site (4 S).", "The crystal's gap in r²SCAN is 3.23 eV, and the swap leaves no level deep in it, and no free electrons or holes.", "A learned potential (PET-OMat) gave DFT its first guess, and found no other low minimum by pushing the atoms around this pair, leaving aside any in which it goes back."]}, "run_times": {"this_property": ["The learned potential PET-OMat, relaxations of a supercell with an antisite pair (64 atoms, 1 defect position): 18 s on 16 vCPUs (Intel Xeon).", "r²SCAN relaxation in a fixed cell, 2 runs (64 atoms, 4 k-points): 21 s (4 steps) and 23 s (3 steps) on 16 vCPUs (Intel Xeon).", "r²SCAN single point, 3 runs (64 atoms): from 26 s (4 k-points, spin-polarised) to 83 s (3×3×3 k-mesh) on 16 vCPUs (Intel Xeon), summing to 2.4 min.", "r²SCAN single point, 2 runs (4 atoms): 4 s (64 k-points) and 7 s (432 k-points) on 4 vCPUs (Intel Xeon 6975P-C).", "Together these used 56 vCPU-minutes.", "Its runs, timed or not, include those on the perfect crystal."]}}